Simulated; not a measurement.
{"formula": "BeTe", "space_group": "P4_2/mnm", "property": "band gap under pressure", "method": {"name": "r²SCAN, from cells of slightly less and more volume with the shape and atoms relaxed, at 0 K", "program": "dft", "known_error": "In our tests of r²SCAN on nine mostly stiff crystals without moments, the gap's dE/d ln V was on average 1.0 eV from the measured one and its dE/dP 7 meV per GPa, though a soft crystal's error per GPa can be many times that."}, "notes": ["The slopes leave out spin–orbit coupling, which can change them.", "The remaining notes are on the crystal's structure and ground state.", "The gap in r²SCAN is typically 20 to 30% too narrow, by our tests.", "With spin–orbit coupling a gap in r²SCAN is usually too narrow, so it needn't be nearer the real one than the gap without."], "structure": {"cell": {"a": 6.883, "c": 4.013}, "sites": [["Be", "4f", 0.1694, 0.1694, 0], ["Te", "4g", 0.1902, 0.8098, 0]], "relaxed_in": "r²SCAN", "starting_structure": "a calculated one from the Alexandria database"}, "values": {"gap_slope_with_pressure_meV_per_GPa": -61.1, "gap_slope_with_log_volume_eV": 3.3, "least_direct_gap_slope_with_log_volume_eV": 2.35, "hydrostatic_bulk_modulus_GPa": 54.0}, "measured": ["Measured on BeTe (zinc blende (B3), F-43m): bulk modulus 66.8 GPa (powder, 300 K)."], "ground_state": {"method": "r²SCAN", "program": "dft", "energy_above_hull_meV_per_atom": 70, "band_gap_eV": 2.31, "band_gap_with_spin_orbit_eV": 2.03, "magnetic_order": "none"}, "notes_on_the_results": {"notes": ["With 2% less and more volume (steps of 0.02 in ln V), and the shape and atoms relaxed, the pressure changes by +1.12 and −1.04 GPa, which is a bulk modulus of 54.0 GPa. Each 1% of volume changes a by 0.37% and c by 0.26%.", "The r²SCAN gap changes by −67 meV when squeezed and by +65 meV when stretched, so dE/d ln V is 3.30 eV and dE/dP is −61.1 meV per GPa.", "The least direct gap changes by −48 meV when squeezed and by +46 meV when stretched, so its dE/d ln V is 2.35 eV and its dE/dP is −43.5 meV per GPa.", "The remaining notes are on the crystal's structure and ground state.", "The crystal lies 70 meV per atom above another structure of this formula, one from the Materials Project in space group F-43m."]}, "run_times": {"this_property": ["r²SCAN relaxation in a fixed cell, 5 runs (8 atoms, 192 k-points): from 16 s (1 step) to 24 s (3 steps) on 4 vCPUs (Intel Xeon), summing to 1.7 min.", "r²SCAN single point with band energies, 3 runs (8 atoms, 48 k-points, bands at 39 k-points): 13 s each on 4 vCPUs (Intel Xeon), summing to 39 s.", "Together these used 9.3 vCPU-minutes."]}}